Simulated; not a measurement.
{"formula": "RuIn3", "space_group": "P4_2/mnm", "property": "an insulator's quasiparticle gap, as photoemission measures it", "method": {"name": "G₀W₀, starting from the crystal as relaxed in r²SCAN", "program": "dft", "settings": {"start": "PBE"}, "as_run": ["G₀W₀ from PBE, by the DFT code, on the structure that r²SCAN relaxed in the DFT code, with the screening's full dependence on frequency and without spin–orbit coupling or phonons."], "by_quantity": ["band gap, least direct gap: G₀W₀ from PBE"], "in_general": "One step of many-body perturbation theory corrects a starting functional's band edges for screened exchange and correlation. Excitons, phonons and spin–orbit coupling, which usually lower absorption edges, are left out. Started from r²SCAN it averaged 0.1 eV above 24 simple solids' measured gaps, and started from HSE06 0.3, scattering by 0.2. From r²SCAN, shallow filled d levels left gaps too narrow, by 1.4 eV in CuCl and 0.5 in ZnO, probably partly because our basis is incomplete. The DFT code calculates the quasiparticle levels. Our own scripts extrapolate them in plane waves and k-points, interpolate the corrections onto the crystal's denser bands, and for heavy atoms may estimate spin–orbit coupling from its effect in r²SCAN.", "caveats": ["One step of GW depends on its start. From PBE it usually leaves gaps too narrow, most with shallow filled d levels, or where it more than doubles PBE's gap."]}, "notes": ["G₀W₀ from PBE, by the DFT code, on the structure that r²SCAN relaxed in the DFT code, with the screening's full dependence on frequency and without spin–orbit coupling or phonons."], "caution": "Some of these results are doubtful; see the notes after them.", "values": {"band_gap_by_G₀W₀_from_PBE_in_eV": 0.46, "least_direct_gap_by_G₀W₀_from_PBE_in_eV": 0.83, "excess_of_the_least_direct_gap_over_the_band_gap_by_G₀W₀_from_PBE_in_eV": 0.37}, "structure": {"cell": {"a": 7.023, "c": 7.298}, "sites": [["Ru", "4f", 0.1561, 0.1561, 0], ["In", "4c", 0, 0.5, 0], ["In", "8j", 0.3449, 0.3449, 0.2636]], "relaxed_in": "r²SCAN", "starting_structure": "a calculated one from the Materials Project"}, "notes_on_the_results": {"notes": ["Band gap by G₀W₀: 0.46 eV, indirect, from a point near k = (0.46, 0.42, 0.5) to a point near k = (0, 0, 0.4). The least direct gap is 0.83 eV, at M. Here k is in the reciprocal axes of the conventional cell.", "In PBE, G₀W₀'s two edge states lie 0.26 eV apart. With bare exact exchange in place of PBE's exchange and correlation they would lie 4.3 eV apart, so screening takes back 3.8 eV. The quasiparticles' weights Z are 0.75 at the top and 0.74 at the bottom.", "Convergence: 32 k-points, with the screening and the empty bands cut off at 100 eV, give an unconverged 0.40 eV. Extrapolating the mesh, from 16 and 32 points, changes that by +0.01 eV. Extrapolating the basis, by runs with harder PAW files and cutoffs of up to 260 eV on a coarser mesh, and by a remainder that is fitted to higher cutoffs in small cells, changes it by +0.05 eV. An edge lies between the mesh's points, where the correction is interpolated. The numerical error is about ±0.07 eV, mostly from the basis.", "So narrow a gap in PBE screens too strongly, and one step of GW from it is unreliable. Spin–orbit coupling changes r²SCAN's gap by under 0.02 eV."], "on_the_method": {"caveats": ["So narrow a gap in PBE screens too strongly, and one step of GW from it is unreliable.", "An edge lies between the mesh's points, where the correction is interpolated. The numerical error is about ±0.07 eV, mostly from the basis."], "uncertainty_of_the_calculation": {"band gap": "0.07 eV"}}}, "run_times": {"this_calculation": ["G₀W₀@PBE quasiparticle energies with their ground state, 4 runs (16 atoms): from 4.6 min (2 k-points, 1,890 bands, 165 eV screening cutoff) to 15 min (32 k-points, 927 bands, 100 eV screening cutoff) on 16 vCPUs, summing to 40 min.", "G₀W₀@PBE quasiparticle energies with their ground state, 2 runs (16 atoms, 2 k-points): 81 s (927 bands, 100 eV screening cutoff) and 2.8 min (1,037 bands, 105 eV screening cutoff) on 4 vCPUs (AMD EPYC).", "r²SCAN single point with band energies, 2 runs (16 atoms, 108 k-points): 10 s (bands at 3 k-points) and 11 s (bands at 4 k-points) on 4 vCPUs (AMD EPYC).", "r²SCAN+SOC single point with band energies (16 atoms, 48 k-points, with a search for the band edges over many further k-points): 46 s on 16 vCPUs (Intel Xeon).", "Together these used 11 vCPU-hours."]}}